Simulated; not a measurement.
{"formula": "MnAgZn6", "space_group": "P4/mmm", "property": "electric field gradients and quadrupole couplings", "method": {"name": "r²SCAN", "program": "dft", "known_error": "In our tests on 74 crystals, none a known magnet or with a U, 83 quadrupole couplings lay typically 10% from the measured ones, but small ones can be far off, and in four salts with nearly degenerate d orbitals Fe's Mössbauer splittings were mostly 1.6 to 3 times too large."}, "notes": ["The gradients are for atoms at rest. Vzz is the tensor's principal value of largest size. A coupling is the size of eQVzz/h, for the isotope's tabulated quadrupole moment Q (Stone, IAEA, INDC(NDS)-0833, 2021). A site's number counts its element's sites in the structure's order.", "The gradients are those of the magnetic state, whose order, uneven filling of the orbitals or slight distortion can give a site a gradient or an asymmetry that the structure's symmetry forbids. Where it makes a site's atoms differ, the largest is given. An NQR line leaves out the hyperfine field of that order, which would split it.", "The remaining notes are on the crystal's structure and ground state.", "r²SCAN can give a metal moments that are too large, or that the real one lacks, and can choose the wrong order."], "caution": "Some of these results are doubtful; see the notes after them.", "structure": {"cell": {"a": 3.972, "c": 7.282}, "sites": [["Mn", "1a", 0, 0, 0], ["Ag", "1b", 0, 0, 0.5], ["Zn", "1c", 0.5, 0.5, 0], ["Zn", "1d", 0.5, 0.5, 0.5], ["Zn", "4i", 0, 0.5, 0.2432]], "relaxed_in": "r²SCAN", "starting_structure": "a calculated one from the Alexandria database"}, "values": {"sites": {"Mn": {"Vzz_1e21_V_per_m2": 0.74, "asymmetry": 0.0, "Vzz_axis": "along c", "isotope": "55Mn", "quadrupole_coupling_size_MHz": 5.94, "highest_NQR_line_MHz": 1.78}, "Ag": {"Vzz_1e21_V_per_m2": 0.4, "asymmetry": 0.0}, "Zn1": {"Vzz_1e21_V_per_m2": 3.36, "asymmetry": 0.0, "isotope": "67Zn", "quadrupole_coupling_size_MHz": 9.92, "highest_NQR_line_MHz": 2.98}, "Zn2": {"Vzz_1e21_V_per_m2": 2.27, "asymmetry": 0.0, "isotope": "67Zn", "quadrupole_coupling_size_MHz": 6.68, "highest_NQR_line_MHz": 2.0}, "Zn3": {"Vzz_1e21_V_per_m2": -1.29, "asymmetry": 0.19, "isotope": "67Zn", "quadrupole_coupling_size_MHz": 3.79, "highest_NQR_line_MHz": 1.13}}}, "ground_state": {"method": "r²SCAN", "program": "dft", "energy_above_hull_meV_per_atom": 28, "magnetic_order": "ferromagnetic"}, "notes_on_the_results": {"notes": ["At Mn, a coarser mesh of k-points changes the gradient by 8%.", "By Löwdin's projections, Mn's d orbitals hold 5.91 electrons, and dxy + dx²−y² − (dxz + dyz)/2 − dz² is +0.01, with z along the axis of Vzz. These counts move charge from anions to cations, so they compare only between sites with like neighbours, and to about 0.03 electron. A positive imbalance makes Vzz more positive, but uneven p orbitals, which aren't counted, often outweigh it.", "At Ag, Zn1, Zn2 and Zn3, a coarser mesh of k-points may change the gradient by up to a quarter, or by 0.04 × 10²¹ V/m² where it is small."]}, "run_times": {"this_property": ["r²SCAN single point with electric field gradients, 2 runs (8 atoms, spin-polarised): 28 s (1,536 k-points) and 46 s (3,388 k-points) on 16 vCPUs (AMD EPYC).", "r²SCAN single point (8 atoms, 784 k-points, spin-polarised): 74 s on 4 vCPUs (AMD EPYC).", "Together these used 25 vCPU-minutes."]}}